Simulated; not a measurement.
{"formula": "Zr2Ni", "space_group": "I4/mcm", "property": "relaxed structure and ground state", "method": {"name": "vdW-DF-cx", "program": "VASP 6.6.1", "in_general": "The crystal is relaxed with density functional theory in VASP, a plane-wave PAW code, using vdW-DF-cx, a nonlocal van der Waals functional, with spin. DFT starts from a learned potential's guess (PET-MAD or PET-OMat) where that lies near the starting structure, and from the starting structure too where the guess goes far. A few collinear magnetic orders are tried wherever a moment survives, and the relaxation keeps the starting symmetry unless such an order lowers it. All this is at 0 K, for perfectly ordered crystals, without zero-point energy, spin–orbit coupling or a Hubbard U. VASP gives the energies, forces and stresses, and our own optimiser moves the atoms and the cell, with the stress corrected for the finite cutoff."}, "structure": {"cell": {"a": 6.433, "c": 5.155}, "sites": [["Zr", "8h", 0.1629, 0.6629, 0], ["Ni", "4a", 0, 0, 0.25]], "relaxed_in": "vdW-DF-cx", "starting_structure": "a measured one from the Crystallography Open Database", "before_relaxation": {"space_group": "I4/mcm", "cell": {"a": 6.487, "c": 5.266}, "sites": [["Zr", "8h", 0.1641, 0.6641, 0], ["Ni", "4a", 0, 0, 0.25]]}}, "values": {"volume_Å3_per_atom": 17.78, "density_g_per_cm3": 7.51, "formation_energy_eV_per_atom": -0.356, "band_gap_eV": 0.0, "magnetic_order": "none"}, "measured": ["Measured at an unlisted temperature: a = 6.487 Å and c = 5.266 Å (Zeitschrift für Physikalische Chemie (Frankfurt Am Main) 163, 219, 1989; COD 1539772). The relaxed volume is 3.7% smaller. In the measured cell, the relaxed fractional coordinates put every atom within 0.02 Å of its measured place."], "notes_on_the_results": {"notes": ["Relaxed Zr₂Ni: space group I4/mcm, 6 atoms in the primitive cell, 17.78 Å³ per atom, 7.51 g/cm³", "Neighbours: Zr has 4 Ni at 2.73 Å and 11 Zr at 2.96 to 3.41 Å. Ni has 2 Ni at 2.58 Å and 8 Zr at 2.73 Å.", "Formation energy: −0.356 eV per atom, from hcp Zr (space group P6_3/mmc) and ferromagnetic fcc Ni (space group Fm-3m).", "Magnetism: no moments. No lower state came from starting with parallel or opposed spins.", "Band gap (vdW-DF-cx): none, so it is a metal. The density of states at the Fermi level, averaged over about 0.1 eV, is 1.03 per eV per atom."]}, "run_times": {"this_calculation": ["VASP, vdW-DF-cx single point, 16 runs: from 39 s (6 atoms, 45 k-points, spin-polarised, light settings) to 2.7 min (12 atoms, 108 k-points, spin-polarised, light settings) on 16 vCPUs, summing to 27 min.", "The learned potential PET-OMat, finite-difference Hessian to precondition DFT's relaxation, 2 runs (6 atoms): 7 to 8 s each on 4 vCPUs (AMD EPYC).", "VASP, vdW-DF-cx relaxation, 2 runs (6 atoms, 3 steps): 3.7 min (192 k-points) and 6.2 min (8×8×8 k-mesh) on 16 vCPUs (AMD EPYC).", "VASP, vdW-DF-cx single point with band energies (6 atoms, 8×8×8 k-mesh, bands at 106 k-points): 2.2 min on 16 vCPUs (Intel Xeon).", "Together these used 10 vCPU-hours."]}}